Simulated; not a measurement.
{"formula": "GaN", "crystal": "GaN", "space_group": "P6_3mc", "property": "how much a point defect lowers the lattice thermal conductivity", "of": {"defect": "Rh on Ga's site", "site": "2b (0.3333, 0.6667, 0)", "charge": 2, "unpaired_electrons": 0, "guest's_distance_from_that_site_in_r²SCAN_Å": 0.05, "masses_amu": {"Rh": 102.9, "Ga": 69.7}, "1e20_per_cm3_as_percent_of_the_atoms": 0.11}, "series": ["Defects on Ga's site in GaN, at a charge of +2, as scatterers of heat", "Rh on Ga's site in GaN, at each charge, as a scatterer of heat", "Rh on Ga's site in different crystals, at a charge of +2, as a scatterer of heat"], "method": {"programs": "VASP 6.6.1 for the forces, phono3py 4.13 for three-phonon scattering and the Boltzmann equation, FourPhonon 1.3 for four-phonon scattering, and our own scripts for the sum over the three lowest branches, isotope scattering (by Tamura's formula), relaxations, force constants and T-matrix", "steps": ["The defect's spin and starting structure were taken from a separate search of ours in VASP, among several structures. By that search's energies in r²SCAN, set against HSE06's band edges, this is its stable charge for Fermi levels from 0 to 1.07 eV above the valence-band top, in a gap of 3.21 eV.", "It was relaxed in r²SCAN in supercells of 72 and 192 sites, and from r²SCAN's structure in HSE06 and in PBEsol in 72, each at that method's own lattice constants, in a uniform background charge. Since one k-point can distort a defect in the small supercell, r²SCAN relaxed it there with 3 symmetric ones, and the force that one alone then leaves was taken out of the other two methods' relaxations. Its distances and stretching constants are given for the large supercell in r²SCAN, and for the small one in the other two.", "In each of those, force constants were calculated for the guest and its first neighbours, and for any far-moved or spin-bearing atoms and their neighbours, by moves of ±0.02 Å, with symmetry used for equivalent atoms. In r²SCAN's small supercell that was done for the nearest 18 atoms, out to about the second neighbours, and every method takes the outer ones' part from there. HSE06 and PBEsol take the change from the small supercell to the large one from r²SCAN. Further out, to about 9 Å, the change in the force constants comes from the defect's strain and the pure crystal's third-order constants.", "Each phonon's rate of scattering is the T-matrix's, which holds to all orders for one defect in an endless crystal (after Mingo and others, 2010). It's averaged over the defect's orientations, multiplied by the concentration, and added to the phonon's other rates. A rate that is given for a frequency is a weighted mean over the phonons within about 12% of it, each scaled to it as the fourth power (or within about 20% and as the square, for the pure crystal's). So near a sharp resonance it can be far from the rate at that very frequency. Mass and bonds interfere, so their separate parts don't add up to the whole. A resonance here is a frequency at which one scattering channel's phase shift rises through an odd multiple of π/2, where that channel scatters as strongly as it can. It may be sharp or very broad, and is counted only if the shift goes on by at least 0.1π before it falls back. The shifts are found with the crystal's spectrum smoothed over about 0.2% of its highest frequency, so a resonance that needs a sharper feature of that spectrum, such as a flat band's edge, isn't counted. In 200 tests on coarser grids of frequencies and wavevectors, 96% gave the same result within 3%. In the others the lowest resonance moved by up to 60%, or was found on only one grid.", "The pure crystal was relaxed in each method, at 0 K and with no thermal expansion. HSE06's was relaxed in r²SCAN with the hybrid's change in the forces and stress added, as found in a supercell of 72 atoms.", "Its harmonic force constants come from moving each atom by ±0.02 Å, in r²SCAN in a supercell of 192 atoms. HSE06's and PBEsol's are those, plus the method's own difference from r²SCAN in 72 atoms. Each supercell has one k-point, away from Γ, and a cutoff of 420 eV. The dipoles' long-range part has VASP's Born charges in PBEsol, and the electronic permittivity in r²SCAN from our DFT code. It's multiplied by 1.05 in HSE06 and 0.91 in PBEsol, as fitted to their distant force constants.", "Its third- and fourth-order constants were fitted to the forces in small, randomly shaken supercells, in r²SCAN and in PBEsol. HSE06 has no fit of its own. It takes r²SCAN's, with the third order multiplied by 0.99, the ratio of the two methods' cubic forces in one shaken supercell.", "The conductivity is the lattice's alone, with three-phonon, four-phonon and natural isotope scattering, and is a mean over directions unless one is named. Relaxation times were summed over a mesh of 10,935 wavevectors, except in the three lowest branches, which our own script summed over 6,000 distinct ones that crowd towards Γ. There the three- and four-phonon rates are interpolated, with the three-phonon ones near Γ calculated on meshes two and four times as fine. For longer waves than were calculated, both are taken to fall as the square of the frequency. What the full solution of the Boltzmann equation adds to the relaxation times' result was taken from a mesh of 2,025 wavevectors, and the tunnelling between branches was added."], "known_error": "This method missed our pass mark against measurements at 300 K. For 11 impurities that give few free carriers, r²SCAN's added thermal resistivity is typically off by a factor of 1.6, either way, where the mark was 1.5. The worst three are off by 2.5 to 3, and the conductivity itself typically by 22%. Of 21 pairs of their samples that differ clearly, 15 are in the right order. A twelfth impurity gave no result. It's much worse for dopants that give free carriers. For five in Si, 3C-SiC and GaN, the measured added resistivity is typically four times r²SCAN's, and can be far more, probably because the carriers' own scattering is left out. So these values aren't those of a crystal with that many free carriers. The change in the force constants is cut off beyond the nearest atoms, in every method alike. Against r²SCAN's own forces for a frozen sound wave, on ten dopants, that put the bonds' part of the scattering off by about 10% in the middle of the acoustic band, and by a typical factor of 1.5 (2.7 at worst) at the lowest frequencies tested, either way. Against published calculations of 12 defects, r²SCAN's added resistivity is within 40% for nine. For three shallow dopants it's about two to four times smaller than theirs, which we haven't explained."}, "results": {"r²SCAN": {"mean_conductivity_at_300_K_without_free_carriers_W_per_m_K": {"pure": 236, "1e17 per cm³": 236, "1e18 per cm³": 233, "1e19 per cm³": 207, "1e20 per cm³": 126, "1e21 per cm³": 55.6}, "defects_per_cm3_that_lower_it_by": {"a tenth": 7.5e+18, "half": 1.2e+20}, "with_1e20_defects_per_cm3": {"fall_at_300_K_percent": 47, "added_thermal_resistivity_at_300_K_m_K_per_kW": 3.7, "conductivity_at_300_K_with_part_of_the_scattering_W_per_m_K": {"the change of mass alone": 186, "the change of the bonds alone": 150}, "other_conductivities_W_per_m_K": {"across c, at 300 K": {"pure": 234, "with_defects": 126}, "along c, at 300 K": {"pure": 241, "with_defects": 124}, "at 200 K": {"pure": 388, "with_defects": 190}, "at 400 K": {"pure": 169, "with_defects": 96.4}, "at 600 K": {"pure": 106, "with_defects": 67.8}, "with boundaries that limit free paths to 20 nm, at 300 K": {"pure": 21.3, "with_defects": 15.9}, "with boundaries that limit free paths to 100 nm, at 300 K": {"pure": 61.5, "with_defects": 34.1}, "with boundaries that limit free paths to 1000 nm, at 300 K": {"pure": 147, "with_defects": 67.7}}, "below_which_half_of_the_heat_is_carried_by_relaxation_times_at_300_K": {"frequency_THz": {"pure": 3.5}, "free_path_nm": {"pure": 350}}, "mean_scattering_rates_of_phonons_at_300_K_per_ns": {"1 THz": {"by_the_defects": 0.034, "by_their_mass_alone": 0.011, "by_their_bonds_alone": 0.021, "in_the_pure_crystal": 1.3}, "1.5 THz": {"by_the_defects": 0.21, "by_their_mass_alone": 0.059, "by_their_bonds_alone": 0.12, "in_the_pure_crystal": 2.2}, "2 THz": {"by_the_defects": 0.91, "by_their_mass_alone": 0.21, "by_their_bonds_alone": 0.45, "in_the_pure_crystal": 3.9}, "3 THz": {"by_the_defects": 23, "by_their_mass_alone": 1.8, "by_their_bonds_alone": 4.2, "in_the_pure_crystal": 12}, "4 THz": {"by_the_defects": 82, "by_their_mass_alone": 15, "by_their_bonds_alone": 58, "in_the_pure_crystal": 30}, "6 THz": {"by_the_defects": 53, "by_their_mass_alone": 14, "by_their_bonds_alone": 46, "in_the_pure_crystal": 27}}}, "lowest_resonance": {"frequency_THz": 3.4}, "the_guest's_neighbours": [{"to": "3 N", "distance_Å": 1.93, "stretching_constant_eV_per_Å2": 10.7}, {"to": "1 N", "distance_Å": 1.96, "stretching_constant_eV_per_Å2": 9.6}], "Ga's_neighbours_in_the_pure_crystal": [{"to": "4 N", "distance_Å": 1.95, "stretching_constant_eV_per_Å2": 8.2}], "principal_stiffnesses_against_moving_that_atom_alone_eV_per_Å2": {"Rh": [18.3, 20.7, 20.7], "Ga in the pure crystal": [18.7, 19.2, 19.2]}}, "HSE06": {"mean_conductivity_at_300_K_without_free_carriers_W_per_m_K": {"pure": 234, "1e17 per cm³": 234, "1e18 per cm³": 231, "1e19 per cm³": 208, "1e20 per cm³": 132, "1e21 per cm³": 60.8}, "defects_per_cm3_that_lower_it_by": {"a tenth": 8.6e+18, "half": 1.5e+20}, "with_1e20_defects_per_cm3": {"fall_at_300_K_percent": 44, "added_thermal_resistivity_at_300_K_m_K_per_kW": 3.3, "conductivity_at_300_K_with_part_of_the_scattering_W_per_m_K": {"the change of mass alone": 186, "the change of the bonds alone": 155}, "other_conductivities_W_per_m_K": {"across c, at 300 K": {"pure": 235, "with_defects": 134}, "along c, at 300 K": {"pure": 234, "with_defects": 128}, "at 200 K": {"pure": 390, "with_defects": 203}, "at 400 K": {"pure": 167, "with_defects": 100}, "at 600 K": {"pure": 104, "with_defects": 69.3}, "with boundaries that limit free paths to 20 nm, at 300 K": {"pure": 21.5, "with_defects": 16.1}, "with boundaries that limit free paths to 100 nm, at 300 K": {"pure": 60.9, "with_defects": 34.5}, "with boundaries that limit free paths to 1000 nm, at 300 K": {"pure": 144, "with_defects": 69.3}}, "below_which_half_of_the_heat_is_carried_by_relaxation_times_at_300_K": {"frequency_THz": {"pure": 3.4}, "free_path_nm": {"pure": 370}}, "mean_scattering_rates_of_phonons_at_300_K_per_ns": {"1 THz": {"by_the_defects": 0.03, "by_their_mass_alone": 0.01, "by_their_bonds_alone": 0.018, "in_the_pure_crystal": 1.2}, "1.5 THz": {"by_the_defects": 0.18, "by_their_mass_alone": 0.056, "by_their_bonds_alone": 0.1, "in_the_pure_crystal": 2.1}, "2 THz": {"by_the_defects": 0.74, "by_their_mass_alone": 0.2, "by_their_bonds_alone": 0.38, "in_the_pure_crystal": 3.9}, "3 THz": {"by_the_defects": 13, "by_their_mass_alone": 1.6, "by_their_bonds_alone": 3.0, "in_the_pure_crystal": 12}, "4 THz": {"by_the_defects": 88, "by_their_mass_alone": 14, "by_their_bonds_alone": 45, "in_the_pure_crystal": 30}, "6 THz": {"by_the_defects": 55, "by_their_mass_alone": 15, "by_their_bonds_alone": 48, "in_the_pure_crystal": 29}}}, "lowest_resonance": {"frequency_THz": 3.6}, "the_guest's_neighbours": [{"to": "3 N", "distance_Å": 1.91, "stretching_constant_eV_per_Å2": 11.2}, {"to": "1 N", "distance_Å": 1.94, "stretching_constant_eV_per_Å2": 10.4}], "Ga's_neighbours_in_the_pure_crystal": [{"to": "3 N", "distance_Å": 1.94, "stretching_constant_eV_per_Å2": 8.1}, {"to": "1 N", "distance_Å": 1.95, "stretching_constant_eV_per_Å2": 7.6}], "principal_stiffnesses_against_moving_that_atom_alone_eV_per_Å2": {"Rh": [19.8, 22.4, 22.4], "Ga in the pure crystal": [18.4, 19.4, 19.4]}}, "PBEsol": {"mean_conductivity_at_300_K_without_free_carriers_W_per_m_K": {"pure": 221, "1e17 per cm³": 220, "1e18 per cm³": 217, "1e19 per cm³": 193, "1e20 per cm³": 118, "1e21 per cm³": 53.3}, "defects_per_cm3_that_lower_it_by": {"a tenth": 7.5e+18, "half": 1.3e+20}, "with_1e20_defects_per_cm3": {"fall_at_300_K_percent": 46, "added_thermal_resistivity_at_300_K_m_K_per_kW": 3.9, "conductivity_at_300_K_with_part_of_the_scattering_W_per_m_K": {"the change of mass alone": 176, "the change of the bonds alone": 140}, "other_conductivities_W_per_m_K": {"across c, at 300 K": {"pure": 220, "with_defects": 119}, "along c, at 300 K": {"pure": 223, "with_defects": 117}, "at 200 K": {"pure": 367, "with_defects": 181}, "at 400 K": {"pure": 157, "with_defects": 90.5}, "at 600 K": {"pure": 97.0, "with_defects": 63.0}, "with boundaries that limit free paths to 20 nm, at 300 K": {"pure": 20.6, "with_defects": 15.3}, "with boundaries that limit free paths to 100 nm, at 300 K": {"pure": 58.6, "with_defects": 32.4}, "with boundaries that limit free paths to 1000 nm, at 300 K": {"pure": 138, "with_defects": 63.7}}, "below_which_half_of_the_heat_is_carried_by_relaxation_times_at_300_K": {"frequency_THz": {"pure": 3.4}, "free_path_nm": {"pure": 350}}, "mean_scattering_rates_of_phonons_at_300_K_per_ns": {"1 THz": {"by_the_defects": 0.037, "by_their_mass_alone": 0.012, "by_their_bonds_alone": 0.023, "in_the_pure_crystal": 1.3}, "1.5 THz": {"by_the_defects": 0.24, "by_their_mass_alone": 0.064, "by_their_bonds_alone": 0.14, "in_the_pure_crystal": 2.4}, "2 THz": {"by_the_defects": 1.1, "by_their_mass_alone": 0.23, "by_their_bonds_alone": 0.52, "in_the_pure_crystal": 4.1}, "3 THz": {"by_the_defects": 39, "by_their_mass_alone": 2.0, "by_their_bonds_alone": 5.8, "in_the_pure_crystal": 13}, "4 THz": {"by_the_defects": 68, "by_their_mass_alone": 17, "by_their_bonds_alone": 64, "in_the_pure_crystal": 33}, "6 THz": {"by_the_defects": 53, "by_their_mass_alone": 13, "by_their_bonds_alone": 47, "in_the_pure_crystal": 29}}}, "lowest_resonance": {"frequency_THz": 3.3}, "the_guest's_neighbours": [{"to": "3 N", "distance_Å": 1.92, "stretching_constant_eV_per_Å2": 10.8}, {"to": "1 N", "distance_Å": 1.95, "stretching_constant_eV_per_Å2": 10.0}], "Ga's_neighbours_in_the_pure_crystal": [{"to": "4 N", "distance_Å": 1.95, "stretching_constant_eV_per_Å2": 7.9}], "principal_stiffnesses_against_moving_that_atom_alone_eV_per_Å2": {"Rh": [18.2, 20.4, 20.4], "Ga in the pure crystal": [17.7, 18.4, 18.4]}}}, "agreement": "At 300 K, 1e20 of these defects per cm³ lower the mean conductivity by 47% in r²SCAN, 44% in HSE06 and 46% in PBEsol. So the methods agree closely on the added resistivity, whose largest value is 1.18 times the smallest. Beside that of the Ga that it replaces, the guest's mean stiffness is 4% higher in r²SCAN, 13% higher in HSE06 and 8% higher in PBEsol. In every method the change of the bonds alone scatters more than that of mass. The lowest resonance is at 3.4 THz in r²SCAN, 3.6 THz in HSE06 and 3.3 THz in PBEsol.", "structure": {"host": {"cell_in_Å": {"r²SCAN": {"a": 3.189, "c": 5.193}, "HSE06": {"a": 3.184, "c": 5.18}, "PBEsol": {"a": 3.181, "c": 5.182}}, "sites_in_r²SCAN": [["Ga", "2b", 0.3333, 0.6667, 0.0], ["N", "2b", 0.3333, 0.6667, 0.3768]], "starting_structure": "a calculated one from the Materials Project"}, "the_guest's_place_in_r²SCAN_as_fractions_of_the_cell": [0.334, 0.667, 0.99], "nearby_atoms_in_r²SCAN_in_Å_from_the_guest_with_x_along_a_and_y_in_the_plane_of_a_and_b": [["Rh", 0.0, 0.0, 0.0], ["N", 1.59, -0.92, -0.59], ["N", 0.0, 1.84, -0.59], ["N", -1.59, -0.92, -0.59], ["N", 0.0, 0.0, 1.96], ["N", 0.0, 0.0, -3.18], ["Ga", 1.6, -0.93, -2.61], ["Ga", 0.0, 1.85, -2.61], ["Ga", -1.61, -0.93, -2.61], ["Ga", -1.65, 2.79, 0.08], ["Ga", 1.59, -2.82, 0.08], ["Ga", 3.24, 0.03, 0.08], ["Ga", 1.65, 2.79, 0.08], ["Ga", -3.24, 0.03, 0.08], ["Ga", -1.59, -2.82, 0.08], ["Ga", 1.64, -0.95, 2.66], ["Ga", 0.0, 1.89, 2.66], ["Ga", -1.64, -0.95, 2.66]]}, "notes": {"on all the methods": ["These values are for this defect alone, spread at random, with no clusters or precipitates. The higher concentrations may be far more than the crystal can dissolve.", "A charged defect comes with free carriers or with other defects that balance its charge, and their own scattering is left out, as is any heat that carriers conduct. For a shallow dopant, the free carriers can scatter more than the dopant does.", "The charge's pull on the ions is included only within the supercell. In 16 tests in r²SCAN, carrying it on to 11 Å by Coulomb's law typically raised the added resistivity by about 10% (from −4 to +21%), so it's probably a little low here, unless other charges screen that pull. The rates at the lowest frequencies typically rose by half, and at most nearly threefold, while some others fell. In 56 more tests it moved the lowest resonance by over 10% in about a tenth, and at most by a factor of two.", "Spin–orbit coupling is left out.", "In r²SCAN, the added resistivity at 1e20 per cm³ changes by 1.6% without the finest mesh of wavevectors, by relaxation times, and by 7.2% if the second neighbours' own force constants come from the strain alone.", "In the small supercell, one k-point leaves a force of up to 0.17 eV/Å in r²SCAN on the structure that was relaxed with several. So the defect feels its periodic images strongly there, and the other methods' differences from r²SCAN are less sure.", "The pure crystal's own force constants and scattering rates were calculated once beforehand, in 599 core-hours, which the runs below leave out.", "VASP prints its BRMIX warning once in a charged cell's first, rough run, since that starts from neutral atoms' density. That one is harmless."], "on r²SCAN": ["Left free, it lost some of the symmetry of r²SCAN's structure in the small supercell, but gained only 1 meV by that. The single k-point lacks that symmetry too and is the likely cause, so it was relaxed again with the symmetry held, and that is the structure used."]}, "run_times": ["r²SCAN relaxation in VASP, 4 runs (72 to 192 atoms): 236 to 2,793 s each on 32 vCPUs (AMD EPYC, Intel Xeon).", "r²SCAN relaxation in VASP (72 atoms): 154 s on 16 vCPUs (Intel Xeon).", "r²SCAN force constants in VASP, 2 runs (72 atoms): 1,375 to 2,492 s each on 16 vCPUs (AMD EPYC).", "the change in the force constants, and the supercell's stability, 4 runs: 1 to 2 s each on 4 vCPUs (AMD EPYC, Intel Xeon).", "r²SCAN force constants in VASP, 3 runs (192 atoms): 3,066 to 4,036 s each on 32 vCPUs (AMD EPYC, Intel Xeon).", "the T-matrix, and the Boltzmann equation in phono3py, 3 runs: 204 to 357 s each on 16 vCPUs (Intel Xeon).", "the scattering's phase shifts, for any resonances, 3 runs: 75 to 92 s each on 16 vCPUs (AMD EPYC).", "HSE06 relaxation in VASP (72 atoms): 1,019 s on 32 vCPUs (Intel Xeon).", "HSE06 force constants in VASP, 3 runs (72 atoms): 1,747 to 2,705 s each on 32 vCPUs (AMD EPYC, Intel Xeon).", "PBEsol relaxation in VASP (72 atoms): 206 s on 16 vCPUs (AMD EPYC).", "PBEsol force constants in VASP (72 atoms): 1,239 s on 16 vCPUs (AMD EPYC)."]}